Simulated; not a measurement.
{"series": "interstitial O in a stack of amorphous HfO₂ on amorphous InGaZnO₄, by its depth at interface 2, amorphous InGaZnO₄ over amorphous HfO₂", "what_changes": "its depth, and with it the local bonds and strain, and the potential of any built-in field, which in a glass is an accident of this small cell", "about": "These values are gathered from the members' own records, and the series may have further members that aren't given here. A pair of members is compared in the methods that have both. The methods disagree on it if two put it in opposite orders, each by more than any stated margin, and it's otherwise too close to tell if one is within that margin. Signs are counted likewise. A percentage is null where the mean size is within the margin. Agreement between methods doesn't show that they're right.", "quantities": [{"quantity": "the formation energy of charge +1, in eV, with atoms exchanged with their elements and the Fermi level at the valence edge of amorphous InGaZnO₄", "methods_and_checks": ["Plane-wave PAW DFT, with waves that fade out about a cutoff of 510 eV and end at 561, the one k-point (¼, ¼, ¼) and 0.01 eV of Gaussian smearing. The meta-GGA r²SCAN and the screened hybrid HSE06 each relaxed all the atoms, at a fixed lattice. Each cell is a periodic stack of 200 to 350 atoms or so, and a charge's images are corrected for in a model of layered dielectrics. Each charge has the lowest form that a search found near that site with the charge kept at the defect. Where a level lies outside the stack's gap, one of its charges is only metastable, and may lie several eV over a form that gives its carrier to the bands. A layer's band edges are calculated apart, in the same functional on a k-mesh, and lined up by the potential at its inner atoms. They are the bulk material's, and lack a thin layer's confinement, though a monolayer's are those of the lone sheet. A crystal's have r²SCAN's shift from spin–orbit coupling, which nothing else has, and a glass's lie in the tails of its bands. Against 10 measured levels of dangling bonds at Si and SiC under SiO₂, HSE06 was 0.58 eV off on average (28% of the gap). That failed our check, as it did no better between like cases than predicting no change. On Si its +1/0 levels were on average 0.31 eV too low (28%), and its 0/−1 levels 0.13 eV too high (12%). On SiC those of a C adatom over a second-layer C, which may not be the measured centre, were 2.01 eV too high (62%). Against 46 measured levels of main-group defects in bulk crystals, placed in the middle of such stacks' channels, HSE06 gave a value for 43, and was 0.13 eV off on average (7% of the gap). That missed our marks, but beat predicting no change between like cases. Against 24 measured levels of transition metals placed likewise, HSE06 was 0.18 eV off on average (13% of the gap). That passed our check. Against 9 measured levels in insulators, which are less surely assigned, HSE06 gave a value for 7, and was 0.54 eV off on average (8% of the insulator's calculated gap), mostly too low. That missed our marks, but beat predicting no change between like cases. Against 36 measured valence offsets at insulators, HSE06 was 0.73 eV off on average (36% of their size), mostly too low. That missed our marks, but beat predicting no change between like cases. HSE06's isotropic hyperfine couplings were a median of 22% from 9 measured ones. That missed our marks, but beat predicting no change between like cases."], "members": [{"member": "5.5 Å into the amorphous HfO₂ from interface 1, amorphous InGaZnO₄ under amorphous HfO₂ (started beside O254)", "note": "In HSE06's charge +2 and 0 the added atom has pushed one of the stack's own over 2 Å away. The place given is the added atom's, and the trap may lie several Å from it. A cell of twice the area moves HSE06's energy of charge −2 by +0.16 eV, so the values aren't converged to better than that.", "HSE06": -0.42, "HISS": -0.92, "r²SCAN": 0.3}, {"member": "0.3 Å into the amorphous HfO₂ from interface 2, amorphous InGaZnO₄ over amorphous HfO₂ (started beside O204)", "note": "In HSE06's charge 0 and −2 the added atom has displaced one of the stack's own, which leaves O67 or O102 as the interstitial. In HSE06's charge −1 the added atom has pushed one of the stack's own over 2 Å away. The place given is the added atom's, and the trap may lie several Å from it. A cell of twice the area moves HSE06's energy of charge +2 by +0.25 eV, so the values aren't converged to better than that. In HSE06's charge −2 the atoms that have moved or rebonded reach nearly or right across the cell, so that form may need its own periodic images. ", "HSE06": 0.19, "HISS": -0.28, "r²SCAN": 0.8}, {"member": "0.0 Å into the amorphous InGaZnO₄ from interface 2, amorphous InGaZnO₄ over amorphous HfO₂ (started beside O186)", "note": "In HSE06's charge +2 two separate pairs of anions have bonded to each other (O94–O98 and O186–O261). A neutral interstitial makes one such peroxide, and the second takes the two holes. A level that makes it may be the stack's own, and the search reaches it beside only some defects.", "HSE06": 0.23, "HISS": -0.36, "r²SCAN": 0.83}, {"member": "0.8 Å into the amorphous InGaZnO₄ from interface 2, amorphous InGaZnO₄ over amorphous HfO₂ (started beside O133)", "note": "In HSE06's charge −2 the added atom has pushed one of the stack's own over 2 Å away. The place given is the added atom's, and the trap may lie several Å from it.", "HSE06": -1.36, "HISS": -1.92, "r²SCAN": -0.65}, {"member": "0.9 Å into the amorphous InGaZnO₄ from interface 2, amorphous InGaZnO₄ over amorphous HfO₂ (started beside O107)", "note": "In HSE06 these atoms have left their sites in the clean stack, by up to 1.7 Å: in charge −1 and −2, O67. The energies and levels of such a charge include that rearrangement. In HSE06's charge −1 the added atom has displaced one of the stack's own, which leaves O67 as the interstitial. A cell of twice the area moves HSE06's energy of charge −2 by -0.19 eV, so the values aren't converged to better than that. In a cell of twice the area, charge −2 relaxed to other bonds, which is part of its change there.", "HSE06": -1.36, "HISS": -1.92, "r²SCAN": -0.65}, {"member": "4.5 Å into the amorphous InGaZnO₄ from interface 2, amorphous InGaZnO₄ over amorphous HfO₂ (started beside O234)", "note": "In HSE06's charge −2 the added atom has pushed one of the stack's own over 2 Å away. The place given is the added atom's, and the trap may lie several Å from it. A cell of twice the area moves HSE06's energy of charge +1 by -0.15 eV, so the values aren't converged to better than that. In a cell of twice the area, charge −2 relaxed to other bonds, which is part of its change there. In HSE06's charge +2 the atoms that have moved or rebonded reach nearly or right across the cell, so that form may need its own periodic images. ", "HSE06": 0.02, "HISS": -0.56, "r²SCAN": 0.72}], "agreement": {"margin": 0.05, "all methods": {"on_each_member's_sign": {"agree": 2, "disagree": 4}, "on_each_pair's_order": {"agree": 13, "disagree": 0, "too_close_to_tell": 2}}, "HISS against HSE06": {"on_each_member's_sign": {"agree": 3, "disagree": 2, "too_close_to_tell": 1}, "on_each_pair's_order": {"agree": 13, "disagree": 0, "too_close_to_tell": 2}, "mean_difference": -0.543, "mean_absolute_difference_as_percent_of_the_mean_size": 91.1, "mean_absolute_difference_in_changes_between_members_as_percent_of_their_mean_size": 6.4}, "r²SCAN against HSE06": {"on_each_member's_sign": {"agree": 4, "disagree": 1, "too_close_to_tell": 1}, "on_each_pair's_order": {"agree": 13, "disagree": 0, "too_close_to_tell": 2}, "mean_difference": 0.675, "mean_absolute_difference_as_percent_of_the_mean_size": 113.1, "mean_absolute_difference_in_changes_between_members_as_percent_of_their_mean_size": 7.0}}}, {"quantity": "the formation energy of charge −1, in eV, with atoms exchanged with their elements and the Fermi level at the valence edge of amorphous InGaZnO₄", "methods_and_checks": ["Plane-wave PAW DFT, with waves that fade out about a cutoff of 510 eV and end at 561, the one k-point (¼, ¼, ¼) and 0.01 eV of Gaussian smearing. The meta-GGA r²SCAN and the screened hybrid HSE06 each relaxed all the atoms, at a fixed lattice. Each cell is a periodic stack of 200 to 350 atoms or so, and a charge's images are corrected for in a model of layered dielectrics. Each charge has the lowest form that a search found near that site with the charge kept at the defect. Where a level lies outside the stack's gap, one of its charges is only metastable, and may lie several eV over a form that gives its carrier to the bands. A layer's band edges are calculated apart, in the same functional on a k-mesh, and lined up by the potential at its inner atoms. They are the bulk material's, and lack a thin layer's confinement, though a monolayer's are those of the lone sheet. A crystal's have r²SCAN's shift from spin–orbit coupling, which nothing else has, and a glass's lie in the tails of its bands. Against 10 measured levels of dangling bonds at Si and SiC under SiO₂, HSE06 was 0.58 eV off on average (28% of the gap). That failed our check, as it did no better between like cases than predicting no change. On Si its +1/0 levels were on average 0.31 eV too low (28%), and its 0/−1 levels 0.13 eV too high (12%). On SiC those of a C adatom over a second-layer C, which may not be the measured centre, were 2.01 eV too high (62%). Against 46 measured levels of main-group defects in bulk crystals, placed in the middle of such stacks' channels, HSE06 gave a value for 43, and was 0.13 eV off on average (7% of the gap). That missed our marks, but beat predicting no change between like cases. Against 24 measured levels of transition metals placed likewise, HSE06 was 0.18 eV off on average (13% of the gap). That passed our check. Against 9 measured levels in insulators, which are less surely assigned, HSE06 gave a value for 7, and was 0.54 eV off on average (8% of the insulator's calculated gap), mostly too low. That missed our marks, but beat predicting no change between like cases. Against 36 measured valence offsets at insulators, HSE06 was 0.73 eV off on average (36% of their size), mostly too low. That missed our marks, but beat predicting no change between like cases. HSE06's isotropic hyperfine couplings were a median of 22% from 9 measured ones. That missed our marks, but beat predicting no change between like cases."], "members": [{"member": "5.7 Å into the amorphous HfO₂ from interface 1, amorphous InGaZnO₄ under amorphous HfO₂ (started beside O254)", "note": "In HSE06's charge +2 and 0 the added atom has pushed one of the stack's own over 2 Å away. The place given is the added atom's, and the trap may lie several Å from it. A cell of twice the area moves HSE06's energy of charge −2 by +0.16 eV, so the values aren't converged to better than that.", "HSE06": 3.11, "HISS": 3.48, "r²SCAN": 1.95}, {"member": "2.2 Å into the amorphous HfO₂ from interface 2, amorphous InGaZnO₄ over amorphous HfO₂ (started beside O107)", "note": "In HSE06 these atoms have left their sites in the clean stack, by up to 1.7 Å: in charge −1 and −2, O67. The energies and levels of such a charge include that rearrangement. In HSE06's charge −1 the added atom has displaced one of the stack's own, which leaves O67 as the interstitial. A cell of twice the area moves HSE06's energy of charge −2 by -0.19 eV, so the values aren't converged to better than that. In a cell of twice the area, charge −2 relaxed to other bonds, which is part of its change there."}, {"member": "1.3 Å into the amorphous HfO₂ from interface 2, amorphous InGaZnO₄ over amorphous HfO₂ (started beside O244)", "note": "A cell of twice the area moves HSE06's energy of charge −2 by -0.22 eV, so the values aren't converged to better than that.", "HSE06": 3.21, "HISS": 3.67, "r²SCAN": 1.95}, {"member": "1.2 Å into the amorphous HfO₂ from interface 2, amorphous InGaZnO₄ over amorphous HfO₂ (started beside O186)", "note": "In HSE06's charge +2 two separate pairs of anions have bonded to each other (O94–O98 and O186–O261). A neutral interstitial makes one such peroxide, and the second takes the two holes. A level that makes it may be the stack's own, and the search reaches it beside only some defects.", "HISS": 4.4}, {"member": "1.1 Å into the amorphous HfO₂ from interface 2, amorphous InGaZnO₄ over amorphous HfO₂ (started beside O204)", "note": "In HSE06's charge 0 and −2 the added atom has displaced one of the stack's own, which leaves O67 or O102 as the interstitial. In HSE06's charge −1 the added atom has pushed one of the stack's own over 2 Å away. The place given is the added atom's, and the trap may lie several Å from it. A cell of twice the area moves HSE06's energy of charge +2 by +0.25 eV, so the values aren't converged to better than that. In HSE06's charge −2 the atoms that have moved or rebonded reach nearly or right across the cell, so that form may need its own periodic images. ", "HSE06": 3.51, "HISS": 4.11, "r²SCAN": 2.17}, {"member": "0.5 Å into the amorphous InGaZnO₄ from interface 2, amorphous InGaZnO₄ over amorphous HfO₂ (started beside O133)", "note": "In HSE06's charge −2 the added atom has pushed one of the stack's own over 2 Å away. The place given is the added atom's, and the trap may lie several Å from it.", "HSE06": 3.19, "HISS": 3.72, "r²SCAN": 1.84}, {"member": "5.6 Å into the amorphous InGaZnO₄ from interface 2, amorphous InGaZnO₄ over amorphous HfO₂ (started beside O234)", "note": "In HSE06's charge −2 the added atom has pushed one of the stack's own over 2 Å away. The place given is the added atom's, and the trap may lie several Å from it. A cell of twice the area moves HSE06's energy of charge +1 by -0.15 eV, so the values aren't converged to better than that. In a cell of twice the area, charge −2 relaxed to other bonds, which is part of its change there. In HSE06's charge +2 the atoms that have moved or rebonded reach nearly or right across the cell, so that form may need its own periodic images. ", "HSE06": 3.25, "HISS": 3.63, "r²SCAN": 2.07}, {"member": "6.8 Å into the amorphous InGaZnO₄ from interface 1, amorphous InGaZnO₄ under amorphous HfO₂ (started beside O253)", "HSE06": 4.02, "HISS": 4.6, "r²SCAN": 2.61}]}, {"quantity": "the level −1/−2, in eV over the valence edge of amorphous InGaZnO₄", "methods_and_checks": ["Plane-wave PAW DFT, with waves that fade out about a cutoff of 510 eV and end at 561, the one k-point (¼, ¼, ¼) and 0.01 eV of Gaussian smearing. The meta-GGA r²SCAN and the screened hybrid HSE06 each relaxed all the atoms, at a fixed lattice. Each cell is a periodic stack of 200 to 350 atoms or so, and a charge's images are corrected for in a model of layered dielectrics. Each charge has the lowest form that a search found near that site with the charge kept at the defect. Where a level lies outside the stack's gap, one of its charges is only metastable, and may lie several eV over a form that gives its carrier to the bands. A layer's band edges are calculated apart, in the same functional on a k-mesh, and lined up by the potential at its inner atoms. They are the bulk material's, and lack a thin layer's confinement, though a monolayer's are those of the lone sheet. A crystal's have r²SCAN's shift from spin–orbit coupling, which nothing else has, and a glass's lie in the tails of its bands. Against 10 measured levels of dangling bonds at Si and SiC under SiO₂, HSE06 was 0.58 eV off on average (28% of the gap). That failed our check, as it did no better between like cases than predicting no change. On Si its +1/0 levels were on average 0.31 eV too low (28%), and its 0/−1 levels 0.13 eV too high (12%). On SiC those of a C adatom over a second-layer C, which may not be the measured centre, were 2.01 eV too high (62%). Against 46 measured levels of main-group defects in bulk crystals, placed in the middle of such stacks' channels, HSE06 gave a value for 43, and was 0.13 eV off on average (7% of the gap). That missed our marks, but beat predicting no change between like cases. Against 24 measured levels of transition metals placed likewise, HSE06 was 0.18 eV off on average (13% of the gap). That passed our check. Against 9 measured levels in insulators, which are less surely assigned, HSE06 gave a value for 7, and was 0.54 eV off on average (8% of the insulator's calculated gap), mostly too low. That missed our marks, but beat predicting no change between like cases. Against 36 measured valence offsets at insulators, HSE06 was 0.73 eV off on average (36% of their size), mostly too low. That missed our marks, but beat predicting no change between like cases. HSE06's isotropic hyperfine couplings were a median of 22% from 9 measured ones. That missed our marks, but beat predicting no change between like cases."], "members": [{"member": "in charge −1, 5.7 Å into the amorphous HfO₂ from interface 1, amorphous InGaZnO₄ under amorphous HfO₂; in charge −2, 6.0 Å into the amorphous HfO₂ from interface 1, amorphous InGaZnO₄ under amorphous HfO₂ (started beside O254)", "note": "In HSE06 these two charges are never the lowest together. In HSE06's charge +2 and 0 the added atom has pushed one of the stack's own over 2 Å away. The place given is the added atom's, and the trap may lie several Å from it. A cell of twice the area moves HSE06's energy of charge −2 by +0.16 eV, so the values aren't converged to better than that.", "TASK": 0.93}, {"member": "in charge −1, 1.3 Å into the amorphous HfO₂ from interface 2, amorphous InGaZnO₄ over amorphous HfO₂; in charge −2, 1.5 Å into the amorphous HfO₂ from interface 2, amorphous InGaZnO₄ over amorphous HfO₂ (started beside O244)", "note": "In HSE06 these two charges are never the lowest together. A cell of twice the area moves HSE06's energy of charge −2 by -0.22 eV, so the values aren't converged to better than that.", "HSE06": 2.01, "HISS": 2.44, "TASK": 1.22, "r²SCAN": 1.23}, {"member": "in charge −1, 1.2 Å into the amorphous HfO₂ from interface 2, amorphous InGaZnO₄ over amorphous HfO₂; in charge −2, 1.5 Å into the amorphous HfO₂ from interface 2, amorphous InGaZnO₄ over amorphous HfO₂ (started beside O186)", "note": "In HSE06 these two charges are never the lowest together. In HSE06's charge +2 two separate pairs of anions have bonded to each other (O94–O98 and O186–O261). A neutral interstitial makes one such peroxide, and the second takes the two holes. A level that makes it may be the stack's own, and the search reaches it beside only some defects.", "HSE06": 1.86, "HISS": 2.35}, {"member": "in charge −1, 2.2 Å into the amorphous HfO₂ from interface 2, amorphous InGaZnO₄ over amorphous HfO₂; in charge −2, 0.2 Å into the amorphous HfO₂ from interface 2, amorphous InGaZnO₄ over amorphous HfO₂ (started beside O107)", "note": "In HSE06 these two charges are never the lowest together. In HSE06 these atoms have left their sites in the clean stack, by up to 1.7 Å: in charge −1 and −2, O67. The energies and levels of such a charge include that rearrangement. In HSE06's charge −1 the added atom has displaced one of the stack's own, which leaves O67 as the interstitial. A cell of twice the area moves HSE06's energy of charge −2 by -0.19 eV, so the values aren't converged to better than that. In a cell of twice the area, charge −2 relaxed to other bonds, which is part of its change there.", "HISS": 2.28}, {"member": "in charge −1, 0.5 Å into the amorphous InGaZnO₄ from interface 2, amorphous InGaZnO₄ over amorphous HfO₂; in charge −2, 0.4 Å into the amorphous InGaZnO₄ from interface 2, amorphous InGaZnO₄ over amorphous HfO₂ (started beside O133)", "note": "In HSE06 these two charges are never the lowest together. In HSE06's charge −2 the added atom has pushed one of the stack's own over 2 Å away. The place given is the added atom's, and the trap may lie several Å from it.", "HSE06": 2.17, "HISS": 2.59, "TASK": 1.46, "r²SCAN": 1.45}, {"member": "in charge −1, 1.1 Å into the amorphous HfO₂ from interface 2, amorphous InGaZnO₄ over amorphous HfO₂; in charge −2, 5.4 Å into the amorphous InGaZnO₄ from interface 2, amorphous InGaZnO₄ over amorphous HfO₂ (started beside O204)", "note": "In HSE06 these two charges are never the lowest together. In HSE06's charge 0 and −2 the added atom has displaced one of the stack's own, which leaves O67 or O102 as the interstitial. In HSE06's charge −1 the added atom has pushed one of the stack's own over 2 Å away. The place given is the added atom's, and the trap may lie several Å from it. A cell of twice the area moves HSE06's energy of charge +2 by +0.25 eV, so the values aren't converged to better than that. In HSE06's charge −2 the atoms that have moved or rebonded reach nearly or right across the cell, so that form may need its own periodic images. ", "HISS": 1.31, "TASK": -0.07, "r²SCAN": 0.05}, {"member": "in charge −1, 5.6 Å into the amorphous InGaZnO₄ from interface 2, amorphous InGaZnO₄ over amorphous HfO₂; in charge −2, 5.5 Å into the amorphous InGaZnO₄ from interface 2, amorphous InGaZnO₄ over amorphous HfO₂ (started beside O234)", "note": "In HSE06 these two charges are never the lowest together. In HSE06's charge −2 the added atom has pushed one of the stack's own over 2 Å away. The place given is the added atom's, and the trap may lie several Å from it. A cell of twice the area moves HSE06's energy of charge +1 by -0.15 eV, so the values aren't converged to better than that. In a cell of twice the area, charge −2 relaxed to other bonds, which is part of its change there. In HSE06's charge +2 the atoms that have moved or rebonded reach nearly or right across the cell, so that form may need its own periodic images. "}, {"member": "in charge −1, 6.8 Å into the amorphous InGaZnO₄ from interface 1, amorphous InGaZnO₄ under amorphous HfO₂; in charge −2, 7.0 Å into the amorphous InGaZnO₄ from interface 1, amorphous InGaZnO₄ under amorphous HfO₂ (started beside O253)", "note": "In HSE06 these two charges are never the lowest together.", "HISS": 1.67, "TASK": 0.05, "r²SCAN": 0.26}]}, {"quantity": "the level +2/+1, in eV over the valence edge of amorphous InGaZnO₄", "methods_and_checks": ["Plane-wave PAW DFT, with waves that fade out about a cutoff of 510 eV and end at 561, the one k-point (¼, ¼, ¼) and 0.01 eV of Gaussian smearing. The meta-GGA r²SCAN and the screened hybrid HSE06 each relaxed all the atoms, at a fixed lattice. Each cell is a periodic stack of 200 to 350 atoms or so, and a charge's images are corrected for in a model of layered dielectrics. Each charge has the lowest form that a search found near that site with the charge kept at the defect. Where a level lies outside the stack's gap, one of its charges is only metastable, and may lie several eV over a form that gives its carrier to the bands. A layer's band edges are calculated apart, in the same functional on a k-mesh, and lined up by the potential at its inner atoms. They are the bulk material's, and lack a thin layer's confinement, though a monolayer's are those of the lone sheet. A crystal's have r²SCAN's shift from spin–orbit coupling, which nothing else has, and a glass's lie in the tails of its bands. Against 10 measured levels of dangling bonds at Si and SiC under SiO₂, HSE06 was 0.58 eV off on average (28% of the gap). That failed our check, as it did no better between like cases than predicting no change. On Si its +1/0 levels were on average 0.31 eV too low (28%), and its 0/−1 levels 0.13 eV too high (12%). On SiC those of a C adatom over a second-layer C, which may not be the measured centre, were 2.01 eV too high (62%). Against 46 measured levels of main-group defects in bulk crystals, placed in the middle of such stacks' channels, HSE06 gave a value for 43, and was 0.13 eV off on average (7% of the gap). That missed our marks, but beat predicting no change between like cases. Against 24 measured levels of transition metals placed likewise, HSE06 was 0.18 eV off on average (13% of the gap). That passed our check. Against 9 measured levels in insulators, which are less surely assigned, HSE06 gave a value for 7, and was 0.54 eV off on average (8% of the insulator's calculated gap), mostly too low. That missed our marks, but beat predicting no change between like cases. Against 36 measured valence offsets at insulators, HSE06 was 0.73 eV off on average (36% of their size), mostly too low. That missed our marks, but beat predicting no change between like cases. HSE06's isotropic hyperfine couplings were a median of 22% from 9 measured ones. That missed our marks, but beat predicting no change between like cases."], "members": [{"member": "in charge +2, 6.0 Å into the amorphous HfO₂ from interface 2, amorphous InGaZnO₄ over amorphous HfO₂; in charge +1, 5.5 Å into the amorphous HfO₂ from interface 1, amorphous InGaZnO₄ under amorphous HfO₂ (started beside O254)", "note": "In HSE06 these two charges are never the lowest together. In HSE06's charge +2 and 0 the added atom has pushed one of the stack's own over 2 Å away. The place given is the added atom's, and the trap may lie several Å from it. A cell of twice the area moves HSE06's energy of charge −2 by +0.16 eV, so the values aren't converged to better than that.", "HSE06": 1.5, "HISS": 2.01, "TASK": 0.44, "r²SCAN": 0.45}, {"member": "in charge +2, 0.5 Å into the amorphous HfO₂ from interface 2, amorphous InGaZnO₄ over amorphous HfO₂; in charge +1, 0.3 Å into the amorphous HfO₂ from interface 2, amorphous InGaZnO₄ over amorphous HfO₂ (started beside O204)", "note": "In HSE06 these two charges are never the lowest together. In HSE06's charge 0 and −2 the added atom has displaced one of the stack's own, which leaves O67 or O102 as the interstitial. In HSE06's charge −1 the added atom has pushed one of the stack's own over 2 Å away. The place given is the added atom's, and the trap may lie several Å from it. A cell of twice the area moves HSE06's energy of charge +2 by +0.25 eV, so the values aren't converged to better than that. In HSE06's charge −2 the atoms that have moved or rebonded reach nearly or right across the cell, so that form may need its own periodic images. ", "HSE06": 1.56, "HISS": 2.13, "TASK": 0.22}, {"member": "in charge +2, 0.0 Å into the amorphous HfO₂ from interface 2, amorphous InGaZnO₄ over amorphous HfO₂; in charge +1, 0.0 Å into the amorphous InGaZnO₄ from interface 2, amorphous InGaZnO₄ over amorphous HfO₂ (started beside O186)", "note": "In HSE06 these two charges are never the lowest together. In HSE06's charge +2 two separate pairs of anions have bonded to each other (O94–O98 and O186–O261). A neutral interstitial makes one such peroxide, and the second takes the two holes. A level that makes it may be the stack's own, and the search reaches it beside only some defects.", "HSE06": 1.59, "HISS": 1.98, "TASK": 0.52}, {"member": "in charge +2, 4.2 Å into the amorphous InGaZnO₄ from interface 2, amorphous InGaZnO₄ over amorphous HfO₂; in charge +1, 4.5 Å into the amorphous InGaZnO₄ from interface 2, amorphous InGaZnO₄ over amorphous HfO₂ (started beside O234)", "note": "In HSE06's charge −2 the added atom has pushed one of the stack's own over 2 Å away. The place given is the added atom's, and the trap may lie several Å from it. A cell of twice the area moves HSE06's energy of charge +1 by -0.15 eV, so the values aren't converged to better than that. In a cell of twice the area, charge −2 relaxed to other bonds, which is part of its change there. In HSE06's charge +2 the atoms that have moved or rebonded reach nearly or right across the cell, so that form may need its own periodic images. ", "HSE06": 0.62, "HISS": 0.93, "TASK": -0.25}], "agreement": {"margin": 0.05, "HISS against HSE06": {"on_each_member's_sign": {"agree": 4, "disagree": 0}, "on_each_pair's_order": {"agree": 4, "disagree": 0, "too_close_to_tell": 2}, "mean_difference": 0.445, "mean_absolute_difference_as_percent_of_the_mean_size": 33.8, "mean_absolute_difference_in_changes_between_members_as_percent_of_their_mean_size": 30.3}, "TASK against HSE06": {"on_each_member's_sign": {"agree": 3, "disagree": 1}, "on_each_pair's_order": {"agree": 4, "disagree": 1, "too_close_to_tell": 1}, "mean_difference": -1.08, "mean_absolute_difference_as_percent_of_the_mean_size": 82.4, "mean_absolute_difference_in_changes_between_members_as_percent_of_their_mean_size": 47.8}}}, {"quantity": "the formation energy of charge −2, in eV, with atoms exchanged with their elements and the Fermi level at the valence edge of amorphous InGaZnO₄", "methods_and_checks": ["Plane-wave PAW DFT, with waves that fade out about a cutoff of 510 eV and end at 561, the one k-point (¼, ¼, ¼) and 0.01 eV of Gaussian smearing. The meta-GGA r²SCAN and the screened hybrid HSE06 each relaxed all the atoms, at a fixed lattice. Each cell is a periodic stack of 200 to 350 atoms or so, and a charge's images are corrected for in a model of layered dielectrics. Each charge has the lowest form that a search found near that site with the charge kept at the defect. Where a level lies outside the stack's gap, one of its charges is only metastable, and may lie several eV over a form that gives its carrier to the bands. A layer's band edges are calculated apart, in the same functional on a k-mesh, and lined up by the potential at its inner atoms. They are the bulk material's, and lack a thin layer's confinement, though a monolayer's are those of the lone sheet. A crystal's have r²SCAN's shift from spin–orbit coupling, which nothing else has, and a glass's lie in the tails of its bands. Against 10 measured levels of dangling bonds at Si and SiC under SiO₂, HSE06 was 0.58 eV off on average (28% of the gap). That failed our check, as it did no better between like cases than predicting no change. On Si its +1/0 levels were on average 0.31 eV too low (28%), and its 0/−1 levels 0.13 eV too high (12%). On SiC those of a C adatom over a second-layer C, which may not be the measured centre, were 2.01 eV too high (62%). Against 46 measured levels of main-group defects in bulk crystals, placed in the middle of such stacks' channels, HSE06 gave a value for 43, and was 0.13 eV off on average (7% of the gap). That missed our marks, but beat predicting no change between like cases. Against 24 measured levels of transition metals placed likewise, HSE06 was 0.18 eV off on average (13% of the gap). That passed our check. Against 9 measured levels in insulators, which are less surely assigned, HSE06 gave a value for 7, and was 0.54 eV off on average (8% of the insulator's calculated gap), mostly too low. That missed our marks, but beat predicting no change between like cases. Against 36 measured valence offsets at insulators, HSE06 was 0.73 eV off on average (36% of their size), mostly too low. That missed our marks, but beat predicting no change between like cases. HSE06's isotropic hyperfine couplings were a median of 22% from 9 measured ones. That missed our marks, but beat predicting no change between like cases."], "members": [{"member": "6.0 Å into the amorphous HfO₂ from interface 1, amorphous InGaZnO₄ under amorphous HfO₂ (started beside O254)", "note": "In HSE06's charge +2 and 0 the added atom has pushed one of the stack's own over 2 Å away. The place given is the added atom's, and the trap may lie several Å from it. A cell of twice the area moves HSE06's energy of charge −2 by +0.16 eV, so the values aren't converged to better than that."}, {"member": "1.5 Å into the amorphous HfO₂ from interface 2, amorphous InGaZnO₄ over amorphous HfO₂ (started beside O244)", "note": "A cell of twice the area moves HSE06's energy of charge −2 by -0.22 eV, so the values aren't converged to better than that.", "HSE06": 5.23, "HISS": 6.11, "r²SCAN": 3.19}, {"member": "1.5 Å into the amorphous HfO₂ from interface 2, amorphous InGaZnO₄ over amorphous HfO₂ (started beside O186)", "note": "In HSE06's charge +2 two separate pairs of anions have bonded to each other (O94–O98 and O186–O261). A neutral interstitial makes one such peroxide, and the second takes the two holes. A level that makes it may be the stack's own, and the search reaches it beside only some defects.", "HSE06": 5.79, "HISS": 6.76, "r²SCAN": 3.75}, {"member": "0.2 Å into the amorphous HfO₂ from interface 2, amorphous InGaZnO₄ over amorphous HfO₂ (started beside O107)", "note": "In HSE06 these atoms have left their sites in the clean stack, by up to 1.7 Å: in charge −1 and −2, O67. The energies and levels of such a charge include that rearrangement. In HSE06's charge −1 the added atom has displaced one of the stack's own, which leaves O67 as the interstitial. A cell of twice the area moves HSE06's energy of charge −2 by -0.19 eV, so the values aren't converged to better than that. In a cell of twice the area, charge −2 relaxed to other bonds, which is part of its change there.", "HSE06": 5.56, "HISS": 6.56, "r²SCAN": 3.51}, {"member": "0.4 Å into the amorphous InGaZnO₄ from interface 2, amorphous InGaZnO₄ over amorphous HfO₂ (started beside O133)", "note": "In HSE06's charge −2 the added atom has pushed one of the stack's own over 2 Å away. The place given is the added atom's, and the trap may lie several Å from it.", "HSE06": 5.36, "HISS": 6.31, "r²SCAN": 3.29}, {"member": "5.4 Å into the amorphous InGaZnO₄ from interface 2, amorphous InGaZnO₄ over amorphous HfO₂ (started beside O204)", "note": "In HSE06's charge 0 and −2 the added atom has displaced one of the stack's own, which leaves O67 or O102 as the interstitial. In HSE06's charge −1 the added atom has pushed one of the stack's own over 2 Å away. The place given is the added atom's, and the trap may lie several Å from it. A cell of twice the area moves HSE06's energy of charge +2 by +0.25 eV, so the values aren't converged to better than that. In HSE06's charge −2 the atoms that have moved or rebonded reach nearly or right across the cell, so that form may need its own periodic images. ", "HSE06": 4.37, "HISS": 5.41, "r²SCAN": 2.22}, {"member": "5.5 Å into the amorphous InGaZnO₄ from interface 2, amorphous InGaZnO₄ over amorphous HfO₂ (started beside O234)", "note": "In HSE06's charge −2 the added atom has pushed one of the stack's own over 2 Å away. The place given is the added atom's, and the trap may lie several Å from it. A cell of twice the area moves HSE06's energy of charge +1 by -0.15 eV, so the values aren't converged to better than that. In a cell of twice the area, charge −2 relaxed to other bonds, which is part of its change there. In HSE06's charge +2 the atoms that have moved or rebonded reach nearly or right across the cell, so that form may need its own periodic images. ", "HSE06": 4.96, "HISS": 5.86}, {"member": "7.0 Å into the amorphous InGaZnO₄ from interface 1, amorphous InGaZnO₄ under amorphous HfO₂ (started beside O253)", "HSE06": 5.08, "HISS": 6.27, "r²SCAN": 2.87}]}, {"quantity": "the level +1/0, in eV over the valence edge of amorphous InGaZnO₄", "methods_and_checks": ["Plane-wave PAW DFT, with waves that fade out about a cutoff of 510 eV and end at 561, the one k-point (¼, ¼, ¼) and 0.01 eV of Gaussian smearing. The meta-GGA r²SCAN and the screened hybrid HSE06 each relaxed all the atoms, at a fixed lattice. Each cell is a periodic stack of 200 to 350 atoms or so, and a charge's images are corrected for in a model of layered dielectrics. Each charge has the lowest form that a search found near that site with the charge kept at the defect. Where a level lies outside the stack's gap, one of its charges is only metastable, and may lie several eV over a form that gives its carrier to the bands. A layer's band edges are calculated apart, in the same functional on a k-mesh, and lined up by the potential at its inner atoms. They are the bulk material's, and lack a thin layer's confinement, though a monolayer's are those of the lone sheet. A crystal's have r²SCAN's shift from spin–orbit coupling, which nothing else has, and a glass's lie in the tails of its bands. Against 10 measured levels of dangling bonds at Si and SiC under SiO₂, HSE06 was 0.58 eV off on average (28% of the gap). That failed our check, as it did no better between like cases than predicting no change. On Si its +1/0 levels were on average 0.31 eV too low (28%), and its 0/−1 levels 0.13 eV too high (12%). On SiC those of a C adatom over a second-layer C, which may not be the measured centre, were 2.01 eV too high (62%). Against 46 measured levels of main-group defects in bulk crystals, placed in the middle of such stacks' channels, HSE06 gave a value for 43, and was 0.13 eV off on average (7% of the gap). That missed our marks, but beat predicting no change between like cases. Against 24 measured levels of transition metals placed likewise, HSE06 was 0.18 eV off on average (13% of the gap). That passed our check. Against 9 measured levels in insulators, which are less surely assigned, HSE06 gave a value for 7, and was 0.54 eV off on average (8% of the insulator's calculated gap), mostly too low. That missed our marks, but beat predicting no change between like cases. Against 36 measured valence offsets at insulators, HSE06 was 0.73 eV off on average (36% of their size), mostly too low. That missed our marks, but beat predicting no change between like cases. HSE06's isotropic hyperfine couplings were a median of 22% from 9 measured ones. That missed our marks, but beat predicting no change between like cases."], "members": [{"member": "in charge +1, 5.5 Å into the amorphous HfO₂ from interface 1, amorphous InGaZnO₄ under amorphous HfO₂; in charge 0, 5.5 Å into the amorphous HfO₂ from interface 2, amorphous InGaZnO₄ over amorphous HfO₂ (started beside O254)", "note": "In HSE06 these two charges are never the lowest together. In HSE06's charge +2 and 0 the added atom has pushed one of the stack's own over 2 Å away. The place given is the added atom's, and the trap may lie several Å from it. A cell of twice the area moves HSE06's energy of charge −2 by +0.16 eV, so the values aren't converged to better than that.", "HSE06": 1.19, "HISS": 1.61, "TASK": 0.19, "r²SCAN": 0.28}, {"member": "in charge +1, 0.3 Å into the amorphous HfO₂ from interface 2, amorphous InGaZnO₄ over amorphous HfO₂; in charge 0, 3.2 Å into the amorphous HfO₂ from interface 2, amorphous InGaZnO₄ over amorphous HfO₂ (started beside O204)", "note": "In HSE06 these two charges are never the lowest together. In HSE06's charge 0 and −2 the added atom has displaced one of the stack's own, which leaves O67 or O102 as the interstitial. In HSE06's charge −1 the added atom has pushed one of the stack's own over 2 Å away. The place given is the added atom's, and the trap may lie several Å from it. A cell of twice the area moves HSE06's energy of charge +2 by +0.25 eV, so the values aren't converged to better than that. In HSE06's charge −2 the atoms that have moved or rebonded reach nearly or right across the cell, so that form may need its own periodic images. ", "HSE06": 0.55, "HISS": 0.98, "TASK": -0.28, "r²SCAN": -0.24}, {"member": "in charge +1, 0.0 Å into the amorphous InGaZnO₄ from interface 2, amorphous InGaZnO₄ over amorphous HfO₂; in charge 0, 1.1 Å into the amorphous HfO₂ from interface 2, amorphous InGaZnO₄ over amorphous HfO₂ (started beside O186)", "note": "In HSE06 these two charges are never the lowest together. In HSE06's charge +2 two separate pairs of anions have bonded to each other (O94–O98 and O186–O261). A neutral interstitial makes one such peroxide, and the second takes the two holes. A level that makes it may be the stack's own, and the search reaches it beside only some defects.", "HISS": 1.31, "r²SCAN": 0.03}, {"member": "in charge +1, 0.8 Å into the amorphous InGaZnO₄ from interface 2, amorphous InGaZnO₄ over amorphous HfO₂; in charge 0, 0.7 Å into the amorphous InGaZnO₄ from interface 2, amorphous InGaZnO₄ over amorphous HfO₂ (started beside O133)", "note": "In HSE06's charge −2 the added atom has pushed one of the stack's own over 2 Å away. The place given is the added atom's, and the trap may lie several Å from it.", "HSE06": 1.61, "HISS": 2.04, "TASK": 0.79, "r²SCAN": 0.72}, {"member": "in charge +1, 0.9 Å into the amorphous InGaZnO₄ from interface 2, amorphous InGaZnO₄ over amorphous HfO₂; in charge 0, 0.8 Å into the amorphous InGaZnO₄ from interface 2, amorphous InGaZnO₄ over amorphous HfO₂ (started beside O107)", "note": "In HSE06 these atoms have left their sites in the clean stack, by up to 1.7 Å: in charge −1 and −2, O67. The energies and levels of such a charge include that rearrangement. In HSE06's charge −1 the added atom has displaced one of the stack's own, which leaves O67 as the interstitial. A cell of twice the area moves HSE06's energy of charge −2 by -0.19 eV, so the values aren't converged to better than that. In a cell of twice the area, charge −2 relaxed to other bonds, which is part of its change there.", "HSE06": 1.61, "HISS": 2.04, "TASK": 0.79, "r²SCAN": 0.72}, {"member": "in charge +1, 4.5 Å into the amorphous InGaZnO₄ from interface 2, amorphous InGaZnO₄ over amorphous HfO₂; in charge 0, 4.5 Å into the amorphous InGaZnO₄ from interface 2, amorphous InGaZnO₄ over amorphous HfO₂ (started beside O234)", "note": "In HSE06's charge −2 the added atom has pushed one of the stack's own over 2 Å away. The place given is the added atom's, and the trap may lie several Å from it. A cell of twice the area moves HSE06's energy of charge +1 by -0.15 eV, so the values aren't converged to better than that. In a cell of twice the area, charge −2 relaxed to other bonds, which is part of its change there. In HSE06's charge +2 the atoms that have moved or rebonded reach nearly or right across the cell, so that form may need its own periodic images. ", "HSE06": 1.4, "HISS": 1.82, "TASK": 0.63, "r²SCAN": 0.54}]}, {"quantity": "the level 0/−1, in eV over the valence edge of amorphous InGaZnO₄", "methods_and_checks": ["Plane-wave PAW DFT, with waves that fade out about a cutoff of 510 eV and end at 561, the one k-point (¼, ¼, ¼) and 0.01 eV of Gaussian smearing. The meta-GGA r²SCAN and the screened hybrid HSE06 each relaxed all the atoms, at a fixed lattice. Each cell is a periodic stack of 200 to 350 atoms or so, and a charge's images are corrected for in a model of layered dielectrics. Each charge has the lowest form that a search found near that site with the charge kept at the defect. Where a level lies outside the stack's gap, one of its charges is only metastable, and may lie several eV over a form that gives its carrier to the bands. A layer's band edges are calculated apart, in the same functional on a k-mesh, and lined up by the potential at its inner atoms. They are the bulk material's, and lack a thin layer's confinement, though a monolayer's are those of the lone sheet. A crystal's have r²SCAN's shift from spin–orbit coupling, which nothing else has, and a glass's lie in the tails of its bands. Against 10 measured levels of dangling bonds at Si and SiC under SiO₂, HSE06 was 0.58 eV off on average (28% of the gap). That failed our check, as it did no better between like cases than predicting no change. On Si its +1/0 levels were on average 0.31 eV too low (28%), and its 0/−1 levels 0.13 eV too high (12%). On SiC those of a C adatom over a second-layer C, which may not be the measured centre, were 2.01 eV too high (62%). Against 46 measured levels of main-group defects in bulk crystals, placed in the middle of such stacks' channels, HSE06 gave a value for 43, and was 0.13 eV off on average (7% of the gap). That missed our marks, but beat predicting no change between like cases. Against 24 measured levels of transition metals placed likewise, HSE06 was 0.18 eV off on average (13% of the gap). That passed our check. Against 9 measured levels in insulators, which are less surely assigned, HSE06 gave a value for 7, and was 0.54 eV off on average (8% of the insulator's calculated gap), mostly too low. That missed our marks, but beat predicting no change between like cases. Against 36 measured valence offsets at insulators, HSE06 was 0.73 eV off on average (36% of their size), mostly too low. That missed our marks, but beat predicting no change between like cases. HSE06's isotropic hyperfine couplings were a median of 22% from 9 measured ones. That missed our marks, but beat predicting no change between like cases."], "members": [{"member": "in charge 0, 5.5 Å into the amorphous HfO₂ from interface 2, amorphous InGaZnO₄ over amorphous HfO₂; in charge −1, 5.7 Å into the amorphous HfO₂ from interface 1, amorphous InGaZnO₄ under amorphous HfO₂ (started beside O254)", "note": "In HSE06 these two charges are never the lowest together. In HSE06's charge +2 and 0 the added atom has pushed one of the stack's own over 2 Å away. The place given is the added atom's, and the trap may lie several Å from it. A cell of twice the area moves HSE06's energy of charge −2 by +0.16 eV, so the values aren't converged to better than that.", "HSE06": 2.35, "HISS": 2.79, "TASK": 1.47, "r²SCAN": 1.37}, {"member": "in charge 0, 3.2 Å into the amorphous HfO₂ from interface 2, amorphous InGaZnO₄ over amorphous HfO₂; in charge −1, 1.1 Å into the amorphous HfO₂ from interface 2, amorphous InGaZnO₄ over amorphous HfO₂ (started beside O204)", "note": "In HSE06 these two charges are never the lowest together. In HSE06's charge 0 and −2 the added atom has displaced one of the stack's own, which leaves O67 or O102 as the interstitial. In HSE06's charge −1 the added atom has pushed one of the stack's own over 2 Å away. The place given is the added atom's, and the trap may lie several Å from it. A cell of twice the area moves HSE06's energy of charge +2 by +0.25 eV, so the values aren't converged to better than that. In HSE06's charge −2 the atoms that have moved or rebonded reach nearly or right across the cell, so that form may need its own periodic images. ", "HSE06": 2.77, "HISS": 3.4, "TASK": 1.64, "r²SCAN": 1.61}, {"member": "in charge 0, 1.1 Å into the amorphous HfO₂ from interface 2, amorphous InGaZnO₄ over amorphous HfO₂; in charge −1, 1.2 Å into the amorphous HfO₂ from interface 2, amorphous InGaZnO₄ over amorphous HfO₂ (started beside O186)", "note": "In HSE06 these two charges are never the lowest together. In HSE06's charge +2 two separate pairs of anions have bonded to each other (O94–O98 and O186–O261). A neutral interstitial makes one such peroxide, and the second takes the two holes. A level that makes it may be the stack's own, and the search reaches it beside only some defects.", "HSE06": 2.92, "HISS": 3.46, "TASK": 1.85, "r²SCAN": 1.82}, {"member": "in charge 0, 0.8 Å into the amorphous HfO₂ from interface 2, amorphous InGaZnO₄ over amorphous HfO₂; in charge −1, 1.3 Å into the amorphous HfO₂ from interface 2, amorphous InGaZnO₄ over amorphous HfO₂ (started beside O244)", "note": "In HSE06 these two charges are never the lowest together. A cell of twice the area moves HSE06's energy of charge −2 by -0.22 eV, so the values aren't converged to better than that.", "HISS": 3.04, "TASK": 1.29, "r²SCAN": 1.3}, {"member": "in charge 0, 0.8 Å into the amorphous InGaZnO₄ from interface 2, amorphous InGaZnO₄ over amorphous HfO₂; in charge −1, 2.2 Å into the amorphous HfO₂ from interface 2, amorphous InGaZnO₄ over amorphous HfO₂ (started beside O107)", "note": "In HSE06 these two charges are never the lowest together. In HSE06 these atoms have left their sites in the clean stack, by up to 1.7 Å: in charge −1 and −2, O67. The energies and levels of such a charge include that rearrangement. In HSE06's charge −1 the added atom has displaced one of the stack's own, which leaves O67 as the interstitial. A cell of twice the area moves HSE06's energy of charge −2 by -0.19 eV, so the values aren't converged to better than that. In a cell of twice the area, charge −2 relaxed to other bonds, which is part of its change there."}, {"member": "in charge 0, 0.7 Å into the amorphous InGaZnO₄ from interface 2, amorphous InGaZnO₄ over amorphous HfO₂; in charge −1, 0.5 Å into the amorphous InGaZnO₄ from interface 2, amorphous InGaZnO₄ over amorphous HfO₂ (started beside O133)", "note": "In HSE06 these two charges are never the lowest together. In HSE06's charge −2 the added atom has pushed one of the stack's own over 2 Å away. The place given is the added atom's, and the trap may lie several Å from it.", "HSE06": 2.94, "HISS": 3.61, "r²SCAN": 1.77}, {"member": "in charge 0, 4.5 Å into the amorphous InGaZnO₄ from interface 2, amorphous InGaZnO₄ over amorphous HfO₂; in charge −1, 5.6 Å into the amorphous InGaZnO₄ from interface 2, amorphous InGaZnO₄ over amorphous HfO₂ (started beside O234)", "note": "In HSE06 these two charges are never the lowest together. In HSE06's charge −2 the added atom has pushed one of the stack's own over 2 Å away. The place given is the added atom's, and the trap may lie several Å from it. A cell of twice the area moves HSE06's energy of charge +1 by -0.15 eV, so the values aren't converged to better than that. In a cell of twice the area, charge −2 relaxed to other bonds, which is part of its change there. In HSE06's charge +2 the atoms that have moved or rebonded reach nearly or right across the cell, so that form may need its own periodic images. ", "HSE06": 1.83, "HISS": 2.36, "TASK": 0.77, "r²SCAN": 0.81}, {"member": "in charge 0, 6.1 Å into the amorphous InGaZnO₄ from interface 1, amorphous InGaZnO₄ under amorphous HfO₂; in charge −1, 6.8 Å into the amorphous InGaZnO₄ from interface 1, amorphous InGaZnO₄ under amorphous HfO₂ (started beside O253)", "note": "In HSE06 these two charges are never the lowest together.", "HSE06": 2.68, "HISS": 3.29, "TASK": 1.47, "r²SCAN": 1.52}]}, {"quantity": "the formation energy of charge +2, in eV, with atoms exchanged with their elements and the Fermi level at the valence edge of amorphous InGaZnO₄", "methods_and_checks": ["Plane-wave PAW DFT, with waves that fade out about a cutoff of 510 eV and end at 561, the one k-point (¼, ¼, ¼) and 0.01 eV of Gaussian smearing. The meta-GGA r²SCAN and the screened hybrid HSE06 each relaxed all the atoms, at a fixed lattice. Each cell is a periodic stack of 200 to 350 atoms or so, and a charge's images are corrected for in a model of layered dielectrics. Each charge has the lowest form that a search found near that site with the charge kept at the defect. Where a level lies outside the stack's gap, one of its charges is only metastable, and may lie several eV over a form that gives its carrier to the bands. A layer's band edges are calculated apart, in the same functional on a k-mesh, and lined up by the potential at its inner atoms. They are the bulk material's, and lack a thin layer's confinement, though a monolayer's are those of the lone sheet. A crystal's have r²SCAN's shift from spin–orbit coupling, which nothing else has, and a glass's lie in the tails of its bands. Against 10 measured levels of dangling bonds at Si and SiC under SiO₂, HSE06 was 0.58 eV off on average (28% of the gap). That failed our check, as it did no better between like cases than predicting no change. On Si its +1/0 levels were on average 0.31 eV too low (28%), and its 0/−1 levels 0.13 eV too high (12%). On SiC those of a C adatom over a second-layer C, which may not be the measured centre, were 2.01 eV too high (62%). Against 46 measured levels of main-group defects in bulk crystals, placed in the middle of such stacks' channels, HSE06 gave a value for 43, and was 0.13 eV off on average (7% of the gap). That missed our marks, but beat predicting no change between like cases. Against 24 measured levels of transition metals placed likewise, HSE06 was 0.18 eV off on average (13% of the gap). That passed our check. Against 9 measured levels in insulators, which are less surely assigned, HSE06 gave a value for 7, and was 0.54 eV off on average (8% of the insulator's calculated gap), mostly too low. That missed our marks, but beat predicting no change between like cases. Against 36 measured valence offsets at insulators, HSE06 was 0.73 eV off on average (36% of their size), mostly too low. That missed our marks, but beat predicting no change between like cases. HSE06's isotropic hyperfine couplings were a median of 22% from 9 measured ones. That missed our marks, but beat predicting no change between like cases."], "members": [{"member": "6.0 Å into the amorphous HfO₂ from interface 2, amorphous InGaZnO₄ over amorphous HfO₂ (started beside O254)", "note": "In HSE06's charge +2 and 0 the added atom has pushed one of the stack's own over 2 Å away. The place given is the added atom's, and the trap may lie several Å from it. A cell of twice the area moves HSE06's energy of charge −2 by +0.16 eV, so the values aren't converged to better than that.", "HSE06": -1.92, "HISS": -2.94}, {"member": "0.5 Å into the amorphous HfO₂ from interface 2, amorphous InGaZnO₄ over amorphous HfO₂ (started beside O204)", "note": "In HSE06's charge 0 and −2 the added atom has displaced one of the stack's own, which leaves O67 or O102 as the interstitial. In HSE06's charge −1 the added atom has pushed one of the stack's own over 2 Å away. The place given is the added atom's, and the trap may lie several Å from it. A cell of twice the area moves HSE06's energy of charge +2 by +0.25 eV, so the values aren't converged to better than that. In HSE06's charge −2 the atoms that have moved or rebonded reach nearly or right across the cell, so that form may need its own periodic images. ", "HSE06": -1.37, "HISS": -2.41}, {"member": "0.0 Å into the amorphous HfO₂ from interface 2, amorphous InGaZnO₄ over amorphous HfO₂ (started beside O186)", "note": "In HSE06's charge +2 two separate pairs of anions have bonded to each other (O94–O98 and O186–O261). A neutral interstitial makes one such peroxide, and the second takes the two holes. A level that makes it may be the stack's own, and the search reaches it beside only some defects.", "HSE06": -1.36, "HISS": -2.34}, {"member": "4.2 Å into the amorphous InGaZnO₄ from interface 2, amorphous InGaZnO₄ over amorphous HfO₂ (started beside O234)", "note": "In HSE06's charge −2 the added atom has pushed one of the stack's own over 2 Å away. The place given is the added atom's, and the trap may lie several Å from it. A cell of twice the area moves HSE06's energy of charge +1 by -0.15 eV, so the values aren't converged to better than that. In a cell of twice the area, charge −2 relaxed to other bonds, which is part of its change there. In HSE06's charge +2 the atoms that have moved or rebonded reach nearly or right across the cell, so that form may need its own periodic images. ", "HSE06": -0.6, "HISS": -1.49}]}, {"quantity": "the level 0/−2, in eV over the valence edge of amorphous InGaZnO₄", "methods_and_checks": ["Plane-wave PAW DFT, with waves that fade out about a cutoff of 510 eV and end at 561, the one k-point (¼, ¼, ¼) and 0.01 eV of Gaussian smearing. The meta-GGA r²SCAN and the screened hybrid HSE06 each relaxed all the atoms, at a fixed lattice. Each cell is a periodic stack of 200 to 350 atoms or so, and a charge's images are corrected for in a model of layered dielectrics. Each charge has the lowest form that a search found near that site with the charge kept at the defect. Where a level lies outside the stack's gap, one of its charges is only metastable, and may lie several eV over a form that gives its carrier to the bands. A layer's band edges are calculated apart, in the same functional on a k-mesh, and lined up by the potential at its inner atoms. They are the bulk material's, and lack a thin layer's confinement, though a monolayer's are those of the lone sheet. A crystal's have r²SCAN's shift from spin–orbit coupling, which nothing else has, and a glass's lie in the tails of its bands. Against 10 measured levels of dangling bonds at Si and SiC under SiO₂, HSE06 was 0.58 eV off on average (28% of the gap). That failed our check, as it did no better between like cases than predicting no change. On Si its +1/0 levels were on average 0.31 eV too low (28%), and its 0/−1 levels 0.13 eV too high (12%). On SiC those of a C adatom over a second-layer C, which may not be the measured centre, were 2.01 eV too high (62%). Against 46 measured levels of main-group defects in bulk crystals, placed in the middle of such stacks' channels, HSE06 gave a value for 43, and was 0.13 eV off on average (7% of the gap). That missed our marks, but beat predicting no change between like cases. Against 24 measured levels of transition metals placed likewise, HSE06 was 0.18 eV off on average (13% of the gap). That passed our check. Against 9 measured levels in insulators, which are less surely assigned, HSE06 gave a value for 7, and was 0.54 eV off on average (8% of the insulator's calculated gap), mostly too low. That missed our marks, but beat predicting no change between like cases. Against 36 measured valence offsets at insulators, HSE06 was 0.73 eV off on average (36% of their size), mostly too low. That missed our marks, but beat predicting no change between like cases. HSE06's isotropic hyperfine couplings were a median of 22% from 9 measured ones. That missed our marks, but beat predicting no change between like cases."], "members": [{"member": "in charge 0, 5.5 Å into the amorphous HfO₂ from interface 2, amorphous InGaZnO₄ over amorphous HfO₂; in charge −2, 6.0 Å into the amorphous HfO₂ from interface 1, amorphous InGaZnO₄ under amorphous HfO₂ (started beside O254)", "note": "In HSE06's charge +2 and 0 the added atom has pushed one of the stack's own over 2 Å away. The place given is the added atom's, and the trap may lie several Å from it. A cell of twice the area moves HSE06's energy of charge −2 by +0.16 eV, so the values aren't converged to better than that.", "TASK": 1.2, "r²SCAN": 1.19}, {"member": "in charge 0, 1.1 Å into the amorphous HfO₂ from interface 2, amorphous InGaZnO₄ over amorphous HfO₂; in charge −2, 1.5 Å into the amorphous HfO₂ from interface 2, amorphous InGaZnO₄ over amorphous HfO₂ (started beside O186)", "note": "In HSE06's charge +2 two separate pairs of anions have bonded to each other (O94–O98 and O186–O261). A neutral interstitial makes one such peroxide, and the second takes the two holes. A level that makes it may be the stack's own, and the search reaches it beside only some defects.", "HSE06": 2.39, "HISS": 2.91, "TASK": 1.38, "r²SCAN": 1.44}, {"member": "in charge 0, 0.8 Å into the amorphous HfO₂ from interface 2, amorphous InGaZnO₄ over amorphous HfO₂; in charge −2, 1.5 Å into the amorphous HfO₂ from interface 2, amorphous InGaZnO₄ over amorphous HfO₂ (started beside O244)", "note": "A cell of twice the area moves HSE06's energy of charge −2 by -0.22 eV, so the values aren't converged to better than that.", "HSE06": 2.22, "HISS": 2.74, "TASK": 1.25, "r²SCAN": 1.27}, {"member": "in charge 0, 0.8 Å into the amorphous InGaZnO₄ from interface 2, amorphous InGaZnO₄ over amorphous HfO₂; in charge −2, 0.2 Å into the amorphous HfO₂ from interface 2, amorphous InGaZnO₄ over amorphous HfO₂ (started beside O107)", "note": "In HSE06 these atoms have left their sites in the clean stack, by up to 1.7 Å: in charge −1 and −2, O67. The energies and levels of such a charge include that rearrangement. In HSE06's charge −1 the added atom has displaced one of the stack's own, which leaves O67 as the interstitial. A cell of twice the area moves HSE06's energy of charge −2 by -0.19 eV, so the values aren't converged to better than that. In a cell of twice the area, charge −2 relaxed to other bonds, which is part of its change there.", "HSE06": 2.65, "HISS": 3.22, "TASK": 1.84, "r²SCAN": 1.72}, {"member": "in charge 0, 0.7 Å into the amorphous InGaZnO₄ from interface 2, amorphous InGaZnO₄ over amorphous HfO₂; in charge −2, 0.4 Å into the amorphous InGaZnO₄ from interface 2, amorphous InGaZnO₄ over amorphous HfO₂ (started beside O133)", "note": "In HSE06's charge −2 the added atom has pushed one of the stack's own over 2 Å away. The place given is the added atom's, and the trap may lie several Å from it.", "HISS": 3.1, "TASK": 1.67, "r²SCAN": 1.61}, {"member": "in charge 0, 3.2 Å into the amorphous HfO₂ from interface 2, amorphous InGaZnO₄ over amorphous HfO₂; in charge −2, 5.4 Å into the amorphous InGaZnO₄ from interface 2, amorphous InGaZnO₄ over amorphous HfO₂ (started beside O204)", "note": "In HSE06's charge 0 and −2 the added atom has displaced one of the stack's own, which leaves O67 or O102 as the interstitial. In HSE06's charge −1 the added atom has pushed one of the stack's own over 2 Å away. The place given is the added atom's, and the trap may lie several Å from it. A cell of twice the area moves HSE06's energy of charge +2 by +0.25 eV, so the values aren't converged to better than that. In HSE06's charge −2 the atoms that have moved or rebonded reach nearly or right across the cell, so that form may need its own periodic images. ", "HSE06": 1.81, "HISS": 2.35, "TASK": 0.79, "r²SCAN": 0.83}, {"member": "in charge 0, 4.5 Å into the amorphous InGaZnO₄ from interface 2, amorphous InGaZnO₄ over amorphous HfO₂; in charge −2, 5.5 Å into the amorphous InGaZnO₄ from interface 2, amorphous InGaZnO₄ over amorphous HfO₂ (started beside O234)", "note": "In HSE06's charge −2 the added atom has pushed one of the stack's own over 2 Å away. The place given is the added atom's, and the trap may lie several Å from it. A cell of twice the area moves HSE06's energy of charge +1 by -0.15 eV, so the values aren't converged to better than that. In a cell of twice the area, charge −2 relaxed to other bonds, which is part of its change there. In HSE06's charge +2 the atoms that have moved or rebonded reach nearly or right across the cell, so that form may need its own periodic images. ", "HSE06": 1.77, "HISS": 2.3, "r²SCAN": 0.88}, {"member": "in charge 0, 6.1 Å into the amorphous InGaZnO₄ from interface 1, amorphous InGaZnO₄ under amorphous HfO₂; in charge −2, 7.0 Å into the amorphous InGaZnO₄ from interface 1, amorphous InGaZnO₄ under amorphous HfO₂ (started beside O253)", "HSE06": 1.87, "HISS": 2.48, "TASK": 0.76}]}, {"quantity": "the level +2/0, in eV over the valence edge of amorphous InGaZnO₄", "methods_and_checks": ["Plane-wave PAW DFT, with waves that fade out about a cutoff of 510 eV and end at 561, the one k-point (¼, ¼, ¼) and 0.01 eV of Gaussian smearing. The meta-GGA r²SCAN and the screened hybrid HSE06 each relaxed all the atoms, at a fixed lattice. Each cell is a periodic stack of 200 to 350 atoms or so, and a charge's images are corrected for in a model of layered dielectrics. Each charge has the lowest form that a search found near that site with the charge kept at the defect. Where a level lies outside the stack's gap, one of its charges is only metastable, and may lie several eV over a form that gives its carrier to the bands. A layer's band edges are calculated apart, in the same functional on a k-mesh, and lined up by the potential at its inner atoms. They are the bulk material's, and lack a thin layer's confinement, though a monolayer's are those of the lone sheet. A crystal's have r²SCAN's shift from spin–orbit coupling, which nothing else has, and a glass's lie in the tails of its bands. Against 10 measured levels of dangling bonds at Si and SiC under SiO₂, HSE06 was 0.58 eV off on average (28% of the gap). That failed our check, as it did no better between like cases than predicting no change. On Si its +1/0 levels were on average 0.31 eV too low (28%), and its 0/−1 levels 0.13 eV too high (12%). On SiC those of a C adatom over a second-layer C, which may not be the measured centre, were 2.01 eV too high (62%). Against 46 measured levels of main-group defects in bulk crystals, placed in the middle of such stacks' channels, HSE06 gave a value for 43, and was 0.13 eV off on average (7% of the gap). That missed our marks, but beat predicting no change between like cases. Against 24 measured levels of transition metals placed likewise, HSE06 was 0.18 eV off on average (13% of the gap). That passed our check. Against 9 measured levels in insulators, which are less surely assigned, HSE06 gave a value for 7, and was 0.54 eV off on average (8% of the insulator's calculated gap), mostly too low. That missed our marks, but beat predicting no change between like cases. Against 36 measured valence offsets at insulators, HSE06 was 0.73 eV off on average (36% of their size), mostly too low. That missed our marks, but beat predicting no change between like cases. HSE06's isotropic hyperfine couplings were a median of 22% from 9 measured ones. That missed our marks, but beat predicting no change between like cases."], "members": [{"member": "in charge +2, 6.0 Å into the amorphous HfO₂ from interface 2, amorphous InGaZnO₄ over amorphous HfO₂; in charge 0, 5.5 Å into the amorphous HfO₂ from interface 2, amorphous InGaZnO₄ over amorphous HfO₂ (started beside O254)", "note": "In HSE06's charge +2 and 0 the added atom has pushed one of the stack's own over 2 Å away. The place given is the added atom's, and the trap may lie several Å from it. A cell of twice the area moves HSE06's energy of charge −2 by +0.16 eV, so the values aren't converged to better than that.", "HSE06": 1.34, "HISS": 1.81, "TASK": 0.31, "r²SCAN": 0.37}, {"member": "in charge +2, 0.5 Å into the amorphous HfO₂ from interface 2, amorphous InGaZnO₄ over amorphous HfO₂; in charge 0, 3.2 Å into the amorphous HfO₂ from interface 2, amorphous InGaZnO₄ over amorphous HfO₂ (started beside O204)", "note": "In HSE06's charge 0 and −2 the added atom has displaced one of the stack's own, which leaves O67 or O102 as the interstitial. In HSE06's charge −1 the added atom has pushed one of the stack's own over 2 Å away. The place given is the added atom's, and the trap may lie several Å from it. A cell of twice the area moves HSE06's energy of charge +2 by +0.25 eV, so the values aren't converged to better than that. In HSE06's charge −2 the atoms that have moved or rebonded reach nearly or right across the cell, so that form may need its own periodic images. ", "HISS": 1.56, "TASK": -0.03}, {"member": "in charge +2, 0.0 Å into the amorphous HfO₂ from interface 2, amorphous InGaZnO₄ over amorphous HfO₂; in charge 0, 1.1 Å into the amorphous HfO₂ from interface 2, amorphous InGaZnO₄ over amorphous HfO₂ (started beside O186)", "note": "In HSE06's charge +2 two separate pairs of anions have bonded to each other (O94–O98 and O186–O261). A neutral interstitial makes one such peroxide, and the second takes the two holes. A level that makes it may be the stack's own, and the search reaches it beside only some defects.", "HSE06": 1.18, "HISS": 1.64, "TASK": 0.19}]}, {"quantity": "the formation energy of charge 0, in eV, with atoms exchanged with their elements", "methods_and_checks": ["Plane-wave PAW DFT, with waves that fade out about a cutoff of 510 eV and end at 561, the one k-point (¼, ¼, ¼) and 0.01 eV of Gaussian smearing. The meta-GGA r²SCAN and the screened hybrid HSE06 each relaxed all the atoms, at a fixed lattice. Each cell is a periodic stack of 200 to 350 atoms or so, and a charge's images are corrected for in a model of layered dielectrics. Each charge has the lowest form that a search found near that site with the charge kept at the defect. Where a level lies outside the stack's gap, one of its charges is only metastable, and may lie several eV over a form that gives its carrier to the bands. A layer's band edges are calculated apart, in the same functional on a k-mesh, and lined up by the potential at its inner atoms. They are the bulk material's, and lack a thin layer's confinement, though a monolayer's are those of the lone sheet. A crystal's have r²SCAN's shift from spin–orbit coupling, which nothing else has, and a glass's lie in the tails of its bands. Against 10 measured levels of dangling bonds at Si and SiC under SiO₂, HSE06 was 0.58 eV off on average (28% of the gap). That failed our check, as it did no better between like cases than predicting no change. On Si its +1/0 levels were on average 0.31 eV too low (28%), and its 0/−1 levels 0.13 eV too high (12%). On SiC those of a C adatom over a second-layer C, which may not be the measured centre, were 2.01 eV too high (62%). Against 46 measured levels of main-group defects in bulk crystals, placed in the middle of such stacks' channels, HSE06 gave a value for 43, and was 0.13 eV off on average (7% of the gap). That missed our marks, but beat predicting no change between like cases. Against 24 measured levels of transition metals placed likewise, HSE06 was 0.18 eV off on average (13% of the gap). That passed our check. Against 9 measured levels in insulators, which are less surely assigned, HSE06 gave a value for 7, and was 0.54 eV off on average (8% of the insulator's calculated gap), mostly too low. That missed our marks, but beat predicting no change between like cases. Against 36 measured valence offsets at insulators, HSE06 was 0.73 eV off on average (36% of their size), mostly too low. That missed our marks, but beat predicting no change between like cases. HSE06's isotropic hyperfine couplings were a median of 22% from 9 measured ones. That missed our marks, but beat predicting no change between like cases."], "members": [{"member": "5.5 Å into the amorphous HfO₂ from interface 2, amorphous InGaZnO₄ over amorphous HfO₂ (started beside O254)", "note": "In HSE06's charge +2 and 0 the added atom has pushed one of the stack's own over 2 Å away. The place given is the added atom's, and the trap may lie several Å from it. A cell of twice the area moves HSE06's energy of charge −2 by +0.16 eV, so the values aren't converged to better than that.", "HSE06": 0.77, "HISS": 0.69, "r²SCAN": 0.58}, {"member": "3.2 Å into the amorphous HfO₂ from interface 2, amorphous InGaZnO₄ over amorphous HfO₂ (started beside O204)", "note": "In HSE06's charge 0 and −2 the added atom has displaced one of the stack's own, which leaves O67 or O102 as the interstitial. In HSE06's charge −1 the added atom has pushed one of the stack's own over 2 Å away. The place given is the added atom's, and the trap may lie several Å from it. A cell of twice the area moves HSE06's energy of charge +2 by +0.25 eV, so the values aren't converged to better than that. In HSE06's charge −2 the atoms that have moved or rebonded reach nearly or right across the cell, so that form may need its own periodic images. ", "HSE06": 0.74, "HISS": 0.71, "r²SCAN": 0.56}, {"member": "1.1 Å into the amorphous HfO₂ from interface 2, amorphous InGaZnO₄ over amorphous HfO₂ (started beside O186)", "note": "In HSE06's charge +2 two separate pairs of anions have bonded to each other (O94–O98 and O186–O261). A neutral interstitial makes one such peroxide, and the second takes the two holes. A level that makes it may be the stack's own, and the search reaches it beside only some defects."}, {"member": "0.8 Å into the amorphous HfO₂ from interface 2, amorphous InGaZnO₄ over amorphous HfO₂ (started beside O244)", "note": "A cell of twice the area moves HSE06's energy of charge −2 by -0.22 eV, so the values aren't converged to better than that.", "HSE06": 0.79, "HISS": 0.64, "r²SCAN": 0.65}, {"member": "0.7 Å into the amorphous InGaZnO₄ from interface 2, amorphous InGaZnO₄ over amorphous HfO₂ (started beside O133)", "note": "In HSE06's charge −2 the added atom has pushed one of the stack's own over 2 Å away. The place given is the added atom's, and the trap may lie several Å from it.", "HSE06": 0.25, "HISS": 0.11, "r²SCAN": 0.07}, {"member": "0.8 Å into the amorphous InGaZnO₄ from interface 2, amorphous InGaZnO₄ over amorphous HfO₂ (started beside O107)", "note": "In HSE06 these atoms have left their sites in the clean stack, by up to 1.7 Å: in charge −1 and −2, O67. The energies and levels of such a charge include that rearrangement. In HSE06's charge −1 the added atom has displaced one of the stack's own, which leaves O67 as the interstitial. A cell of twice the area moves HSE06's energy of charge −2 by -0.19 eV, so the values aren't converged to better than that. In a cell of twice the area, charge −2 relaxed to other bonds, which is part of its change there.", "HSE06": 0.25, "HISS": 0.11, "r²SCAN": 0.07}, {"member": "4.5 Å into the amorphous InGaZnO₄ from interface 2, amorphous InGaZnO₄ over amorphous HfO₂ (started beside O234)", "note": "In HSE06's charge −2 the added atom has pushed one of the stack's own over 2 Å away. The place given is the added atom's, and the trap may lie several Å from it. A cell of twice the area moves HSE06's energy of charge +1 by -0.15 eV, so the values aren't converged to better than that. In a cell of twice the area, charge −2 relaxed to other bonds, which is part of its change there. In HSE06's charge +2 the atoms that have moved or rebonded reach nearly or right across the cell, so that form may need its own periodic images. ", "HSE06": 1.42, "HISS": 1.26, "r²SCAN": 1.26}, {"member": "6.1 Å into the amorphous InGaZnO₄ from interface 1, amorphous InGaZnO₄ under amorphous HfO₂ (started beside O253)", "HSE06": 1.34, "HISS": 1.32, "r²SCAN": 1.09}]}]}